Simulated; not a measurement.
{"film": "amorphous In–Zn oxide (In:Zn = 1:3)", "defect": "a doubly ionised oxygen vacancy", "series": "Oxygen vacancies in whole cells of amorphous In–Ga–Zn oxides, from film to film", "method": "Plane-wave PAW DFT in our DFT code, at the one k-point (¼, ¼, ¼) and at the film's own fixed lattice. r²SCAN found the structures, with the middle of a smooth cutoff at 330 eV in the searches and then at 540 eV. HSE06, DD-PBE0 and HISS are single points at those structures, at 510 eV. DD-PBE0 has 1/ε∞ = 0.252 of exact exchange, by the film's calculated ε∞, and HISS is a double range-separated hybrid. An even number of electrons was relaxed without spin, and then tested for a lower magnetic state in r²SCAN, but not in the hybrids. \"HSE06, relaxed\" has each structure converged again in HSE06. The search alone was at the k-point (½, ½, ½). A site is named by the metals about its O in the perfect film. A vacancy's site is the O's place that is left over when all O are matched to those by the least movement. The vacancy was relaxed at every O, and again with each near O halfway into it. Further starts came from a learned potential, which relaxed nine hard shakes at every O, and annealed the 16 lowest sites for 16 ps at up to 900 K. The neutral vacancy was relaxed at every O and about the lowest ionised forms, with metals drawn together, but had no anneal of its own, which may raise the level. A neutral form counts only if it keeps its electrons, though one that gives them to the conduction band may lie lower. A minimum or a hop wasn't kept if its atoms that move over 0.5 Å (16 or more, for a neutral form) form a chain across the cell, and so join their own images. A glass can relax for good when it's disturbed. So at low or limiting minima the defect was undone and the film relaxed, and any gain of over 0.05 eV was added back there, and at each minimum that is nearer to that film than to the first. That test can miss a gain, so a low site may still owe some of its depth to one. It can also find a gain that a form hadn't taken, which puts that form too high. A vacancy's O was put back in its own place and in other holes, 24 of them for the lowest sites. A minimum's chain across the cell was counted from the first film. But once the search had ended, up to two refused minima of charge +2 were tested further, if they lay over 0.05 eV under the lowest and had no chain as counted from a film that had relaxed for good. Each was kept if it stayed that low after more tests for a gain, and also after allowing for its change against plain vacancies in a cell four times as large. A gain that those tests found was also added back at any kept minimum that is nearer to its film than to every earlier one. The table's energies are r²SCAN single points at 540 eV on the search's structures. An O's lowest minimum may also be one that the search for hops came upon, and the low sites were searched hardest. The cell's lowest were relaxed again at 540 eV. A linear fit of ours, of the hybrids' energies to interatomic distances, then picked any further minima of charge +2 that a hybrid might put under the lowest, and up to three of those were converged too. One was passed over if it lay in another relaxed film, or if its own or a neighbour's undoing showed a gain in r²SCAN, or by that fit one of over half its depth in a hybrid. No value is the fit's. A formation energy has the Fermi level at the same method's conduction edge, with the atoms at rest, counts O from ½O₂ and H from ½H₂, and has Kumagai and Oba's correction for a charge's images, as the mean over the cell's converged structures at that charge. The level is the Fermi level at which the lowest forms that were found at the two charges tie, wherever they lie in the cell. It's counted from that edge, so one in the gap is negative. Lengths, charges and harmonic wavenumbers are r²SCAN's. In, Ga and Zn count as bonded to O within 2.65, 2.35 and 2.5 Å, and to H within 2.45, 2.2 and 2.25. A bond to O is broken or made if it passes that by 0.15 Å on both sides.", "film's_making": "The film is modelled by 7 cubic, periodic and stoichiometric cells of 153 atoms, with no surface and no hydrogen of their own. A learned potential cooled each from a melt, at 30 K/ps from 1,900 to 700 K, at no pressure. Most compositions were cooled more slowly, but those like this one then tend to crystallise. 3 more of this film's cells were dropped for beginning to crystallise. r²SCAN relaxed the cells to zero pressure, though a cube keeps a shear stress of about 1 GPa, and aged them: it put a vacancy (neutral, and +2) or a proton at each O, or a hydride beside each metal atom, relaxed, undid that and relaxed again, and kept any form that was over 0.04 eV lower with no O–O or metal–metal bond. A wider search can still find lower ones. A sputtered or ALD film isn't made so, and its structure may differ.", "known_errors": "In six cells of different compositions, r²SCAN's search for the ionised vacancy went on with more starts at every O, about 65% more hops and a longer anneal at 1,000 K, which lowered the lowest site in two, by 0.05 and 0.15 eV (2 and 10% of the long-range barrier). None of those cells was of lowered density. A minimum that is nearer to several relaxed films than to the first takes the greatest of their gains, which may be too much. At the search's own sites every method takes r²SCAN's gain, which the lowest has in about a third of the cells. Some of a site's depth in a hybrid may be a gain of the film's that r²SCAN lacks. The remaining tests were of defects at single sites in such films. Forms in five compositions were relaxed again in cells eight times as large, in r²SCAN at the lower cutoff and with no new search. Some bare vacancies then gave their electrons to the band, and fell by 0.4 to 1.5 eV (30% of r²SCAN's gap or more), so the small cell can hold forms that a film wouldn't. They were all three neutral ones whose filled level lay within 0.3 eV of the conduction edge, three of 13 from there to 0.7, and seven of nine at +1 within 0.6, but none of 13 deeper forms. With electrons kept at the defect, 39 levels moved by 0.05 eV (root mean square; 4% of that gap), and 81 formation energies by 0.06, but 20 others, in which more than five atoms move over 0.5 Å, by 0.18 (15%). At the same structures, 16 r²SCAN levels differed in VASP by 0.04 eV, and 40 formation energies by 0.07 (root mean squares; 3 and 5% of the gap). From each method's conduction edge, 29 levels lay on average 0.57 eV higher in r²SCAN than in the RPA with G₀W₀'s edge, and 0.40 higher in HSE06 (19 and 14% of G₀W₀'s gap). DD-PBE0's and HISS's differed from the RPA's by 2 and 5% of it (root mean squares), though their gaps are 17% wider.", "lab_check": "We found no measured thermodynamic level or formation energy of this defect in an amorphous film, so those and their trends with composition are unchecked. In crystalline ZnO, each method makes the vacancy deep, with no stable +1 charge, as is observed. Its filled level's depth there was 32% (1.0 eV) less than its absorption peak's energy in HSE06, which misses our bar of 0.8 eV, and 9 to 11% less in DD-PBE0 and HISS. With no bar set, 53 neutral vacancies' filled levels in amorphous InGaZnO₄ were compared with the mean optical depths of states in two sorts of transistor, which were put down to vacancies only by comparison with DFT. On average HSE06's were 17 and 31% too shallow, DD-PBE0's 36 and 13% too deep, and HISS's within 15%. HSE06's gap of amorphous InGaZnO₄ is 21% under measured ones, and DD-PBE0's and HISS's are 8 to 9% over.", "cell": {"name": "cell 5", "atoms": "In18 Zn54 O81", "side_Å": 12.4, "film's_density_g/cm³": 6.03, "defects_per_cm³": "5e+20"}, "table_in_r²SCAN": {"columns": "the O that was taken out and its metals; after a plain relaxation, the O whose place is vacant, the furthest move of an atom in Å and the energy; and the energy of the lowest minimum that was found with the first O's place vacant. Energies are in eV, over the table's lowest.", "rows": ["72 Zn4 72 0.8 1.79 1.79", "73 In2Zn2 73 1.1 0.58 0.53", "74 In3 74 1.2 1.13 1.13", "75 InZn3 75 0.6 1.46 1.46", "76 In2Zn2 107 1.4 0.93 0.90", "77 In2Zn2 77 0.8 1.54 1.30", "78 InZn3 132 3.0 1.95 none", "79 In2Zn2 79 1.4 1.08 1.08", "80 InZn3 80 0.6 1.49 1.46", "81 Zn4 81 1.3 1.51 1.45", "82 In2Zn2 82 0.8 1.82 1.82", "83 In2Zn2 83 0.6 1.68 1.68", "84 In3Zn 98 1.6 0.99 0.99", "85 InZn3 85 1.0 0.15 0.13", "86 InZn3 86 0.6 1.44 1.42", "87 Zn4 87 1.0 1.47 1.42", "88 InZn3 98 2.6 1.07 none", "89 In3Zn2 89 0.5 1.84 1.24", "90 Zn4 90 0.7 1.92 1.70", "91 In2Zn2 91 0.9 1.32 1.32", "92 Zn4 92 0.8 2.19 2.12", "93 In2Zn 93 0.5 2.08 1.83", "94 InZn3 94 1.0 0.43 0.09", "95 InZn3 95 0.5 1.82 1.74", "96 In2Zn 96 1.1 1.31 1.31", "97 In3Zn 97 0.9 1.17 1.17", "98 In3Zn 98 1.0 1.07 0.99", "99 Zn4 99 1.1 2.24 1.36", "100 In2Zn2 100 0.6 1.31 1.03", "101 In2Zn 101 1.4 0.49 0.07", "102 Zn4 102 1.2 0.28 0.19", "103 Zn3 103 0.8 1.51 1.51", "104 In2Zn 104 1.4 1.48 1.48", "105 Zn4 105 0.5 0.96 0.71", "106 In2Zn2 73 2.6 0.58 1.90", "107 InZn3 107 1.5 0.43 0.23", "108 Zn4 108 0.5 2.41 2.03", "109 In3Zn 109 1.3 1.66 1.33", "110 InZn3 110 1.2 1.51 1.15", "111 InZn3 111 0.4 1.87 1.31", "112 InZn3 151 2.5 0.60 1.68", "113 InZn3 113 1.9 0.84 0.84", "114 Zn4 114 0.8 0.76 0.45", "115 InZn3 115 1.1 0.67 0.52", "116 InZn3 116 0.7 0.95 0.89", "117 In2Zn2 117 1.2 1.33 1.33", "118 InZn3 118 0.9 2.00 1.83", "119 Zn3 115 2.1 0.67 none", "120 Zn4 120 0.7 1.26 1.26", "121 Zn5 121 0.8 0.40 0.14", "122 InZn3 122 0.5 1.80 1.47", "123 In2Zn2 123 0.9 0.43 0.36", "124 Zn4 124 0.7 1.11 0.45", "125 In2Zn2 125 0.9 1.71 1.71", "126 InZn2 126 0.7 1.40 1.26", "127 InZn2 127 1.1 0.90 0.78", "128 Zn4 128 1.1 0.51 0.34", "129 InZn3 129 1.0 1.26 1.26", "130 In2Zn2 117 2.1 1.58 none", "131 InZn3 131 0.9 1.70 1.42", "132 InZn4 132 0.5 1.95 1.95", "133 InZn4 133 0.8 1.25 1.12", "134 InZn3 134 0.8 0.85 0.13", "135 InZn3 135 1.1 1.64 1.61", "136 InZn3 136 1.2 1.99 1.99", "137 InZn3 137 0.9 0.87 0.72", "138 In3Zn 138 0.9 0.52 0.00", "139 In2Zn2 139 0.6 1.97 1.71", "140 In2Zn2 140 0.6 1.53 1.42", "141 InZn3 141 1.1 1.33 1.33", "142 Zn4 142 0.6 1.79 1.25", "143 In2Zn2 143 0.6 1.63 1.57", "144 Zn4 144 1.2 0.63 0.47", "145 Zn4 149 2.4 0.72 1.42", "146 Zn4 146 0.7 1.26 1.01", "147 Zn4 147 0.8 2.07 2.07", "148 In2Zn2 148 0.5 0.56 0.39", "149 Zn4 149 0.7 0.75 0.62", "150 In2Zn2 150 0.8 1.09 1.09", "151 In2Zn2 151 1.0 0.91 0.59", "152 In2Zn2 152 1.2 0.56 0.42"], "after_a_plain_relaxation": {"mean_eV": 1.26, "standard_deviation_eV": 0.54, "mean_by_metals_eV": {"In3Zn": "1.08 at 5 sites", "In2Zn2": "1.21 at 20 sites", "InZn3": "1.25 at 24 sites", "In2Zn": "1.34 at 4 sites", "Zn4": "1.35 at 19 sites"}}}, "cell's_gap_eV": {"r²SCAN": 1.01, "HSE06": 2.14, "DD-PBE0": 2.84, "HISS": 3.02, "HSE06, relaxed": 2.17}, "lowest_at_charge_+2": [{"site": "O 138 (In3Zn)", "its_metals_in_the_perfect_film_(and_how_many_O_each_has)": "In at 2.08 Å (5 O), In at 2.11 Å (5 O), Zn at 2.15 Å (4 O), In at 2.35 Å (6 O)", "film's_change": {"furthest_move": "O by 1.32 Å", "move_over_0.5_Å": "6 O, 1 Zn and 2 In", "bonds_broken": "1 In–O and 3 Zn–O", "bonds_made": "4 In–O and 3 Zn–O"}, "atoms_within_3.5_Å_xyz": "O 0.20 -1.16 -1.14; O 0.87 0.21 1.71; In -1.70 -0.04 -0.99; Zn 0.76 -1.77 1.20; In 1.28 0.53 -1.94; O -0.62 1.55 -2.06; In -0.19 2.01 1.86; O 2.60 1.61 -0.77; O -2.10 1.04 2.15; O -1.02 -2.87 1.12; O -3.27 -0.91 0.15; In 2.84 1.14 1.63", "formation_energy_eV": {"r²SCAN": 1.76, "HSE06": 2.09, "DD-PBE0": 2.72, "HISS": 3.15, "HSE06, relaxed": 2.11}}, {"site": "O 138 (In3Zn)", "its_metals_in_the_perfect_film_(and_how_many_O_each_has)": "In at 2.08 Å (5 O), In at 2.11 Å (5 O), Zn at 2.15 Å (4 O), In at 2.35 Å (6 O)", "film's_change": {"furthest_move": "O by 1.29 Å", "move_over_0.5_Å": "7 O, 2 In and 2 Zn", "bonds_broken": "1 In–O and 5 Zn–O", "bonds_made": "4 In–O and 4 Zn–O"}, "atoms_within_3.5_Å_xyz": "O 0.23 -1.17 -1.16; In -1.64 -0.04 -1.03; O 0.89 0.19 1.73; Zn 0.78 -1.82 1.31; In 1.34 0.50 -1.93; O -0.56 1.55 -2.06; In -0.13 2.01 1.91; O 2.65 1.59 -0.75; O -2.07 1.05 2.23; O -3.17 -0.92 0.16; O -0.97 -2.94 1.17; In 2.88 1.10 1.62; O -1.13 3.24 0.60", "formation_energy_eV": {"r²SCAN": 1.78, "HSE06": 2.15, "DD-PBE0": 2.79, "HISS": 3.31, "HSE06, relaxed": 2.18}}, {"site": "O 134 (InZn3)", "its_metals_in_the_perfect_film_(and_how_many_O_each_has)": "Zn at 1.98 Å (4 O), Zn at 1.99 Å (4 O), Zn at 2.11 Å (5 O), In at 2.33 Å (6 O)", "film's_change": {"furthest_move": "O by 1.35 Å", "move_over_0.5_Å": "6 O and 5 Zn", "bonds_broken": "9 Zn–O", "bonds_made": "1 In–O and 7 Zn–O"}, "atoms_within_3.5_Å_xyz": "O 0.88 -1.02 -1.46; Zn -1.00 -0.60 -1.64; O -2.10 -1.20 -0.14; Zn 1.58 -0.67 1.86; In 0.89 1.64 -1.86; O -1.23 1.35 -2.04; Zn -2.70 0.16 1.15; O 0.76 0.85 2.75; Zn 0.69 -2.80 -0.78; O 1.06 2.98 -0.30; Zn -1.70 -2.44 1.26; O -1.82 -0.95 2.58; O -2.26 2.02 1.41; O 3.15 -0.91 0.88", "formation_energy_eV": {"r²SCAN": 1.89, "HSE06": 1.96, "DD-PBE0": 2.59, "HISS": 2.69, "HSE06, relaxed": 2.0}}], "lowest_at_charge_0,_from_201_starts": [{"site": "O 75 (InZn3)", "trapped_electrons": {"of_the_highest_filled_level": "In with 3 O has 17% (and gains 0.73 e), Zn with 3 O has 9% (and gains 0.25 e), Zn with 3 O has 9% (and gains 0.21 e)", "closest_of_those_metals": "Zn–Zn at 2.58 Å, against 2.77 in the perfect film"}, "film's_change": {"furthest_move": "In by 0.74 Å", "move_over_0.5_Å": "1 In"}, "atoms_within_3.5_Å_xyz": "In 0.54 -1.15 -0.55; Zn 0.48 0.78 1.42; Zn 0.82 1.47 -1.04; O -1.45 1.00 1.57; Zn -2.26 -0.55 0.55; O -1.35 -2.10 -0.60; O 0.61 2.57 0.61; O -0.55 1.71 -2.41; O 2.38 -2.09 0.06; O 0.88 -1.79 -2.55; O 1.86 0.33 2.66; Zn 2.83 -1.06 1.68; Zn -2.51 1.31 -2.04; O 2.48 1.39 -2.04", "formation_energy_eV": {"r²SCAN": 2.37, "HSE06": 2.11, "DD-PBE0": 2.12, "HISS": 2.47, "HSE06, relaxed": 2.11}}, {"site": "O 127 (InZn2)", "trapped_electrons": {"of_the_highest_filled_level": "In with 3 O has 21% (and gains 0.73 e), Zn with 3 O has 13% (and gains 0.29 e)", "closest_of_those_metals": "In–Zn at 2.52 Å, against 2.88 in the perfect film"}, "film's_change": {"furthest_move": "In by 0.29 Å"}, "atoms_within_3.5_Å_xyz": "In 1.68 0.46 0.11; Zn 0.58 -1.77 -0.30; Zn -1.55 0.70 -1.24; O 0.13 -1.94 1.83; Zn -0.59 2.30 1.23; O 1.36 2.40 0.62; O -0.20 -2.17 -2.04; O -1.89 2.35 -0.21; O -0.96 1.04 2.69; O 2.33 0.61 -1.94; O -2.64 -0.85 -1.54; Zn 0.16 -0.45 3.14; O -0.80 1.65 -2.73", "formation_energy_eV": {"r²SCAN": 2.77, "HSE06": 2.52, "DD-PBE0": 2.54, "HISS": 2.88, "HSE06, relaxed": 2.53}}], "level_(+2/0)_from_the_conduction_edge_eV": {"r²SCAN": 0.3, "HSE06": 0.07, "DD-PBE0": -0.24, "HISS": -0.11, "HSE06, relaxed": 0.06}, "methods_agree_on_its_sign": false, "notes": ["The defect was undone at 30 minima of charge +2, and the film gained under 0.05 eV at each."], "run_times": ["rough r²SCAN relaxations of a search, in our DFT code, 104 runs (152 atoms): 69 to 3,395 s each on 4 vCPUs (AMD EPYC, Intel Xeon).", "relaxations with a learned potential, and not DFT, 2 runs (152 atoms): 57 to 58 s each on one shared H100.", "anneals by molecular dynamics, and relaxations with a learned potential, and not DFT, 2 runs (152 atoms): 154 to 176 s each on one shared H100.", "r²SCAN single points at the search's sites, with the search for lower states, in our DFT code, 6 runs (152 atoms): 2,254 to 3,877 s each on 8 vCPUs (AMD EPYC, Intel Xeon).", "r²SCAN relaxation and single point, in our DFT code, 11 runs (152 to 153 atoms): 143 to 454 s each on 8 vCPUs (AMD EPYC, Intel Xeon).", "single points in HSE06, DD-PBE0, HISS, with the search for lower states, in our DFT code, 12 runs (152 atoms): 35 to 61 s each on one H100.", "HSE06 relaxation and single point, in our DFT code, 5 runs (152 atoms): 21 to 36 s each on one H100.", "single points in HSE06, DD-PBE0, HISS, with the search for lower states, in our DFT code (153 atoms): 40 s on one H200.", "HSE06 relaxation and single point, in our DFT code (153 atoms): 17 s on one H200.", "rough r²SCAN relaxations of a search, in our DFT code (153 atoms): 53 s on 8 vCPUs (AMD EPYC).", "single points in r²SCAN, HSE06, DD-PBE0, HISS, with the search for lower states, in our DFT code (153 atoms): 93 s on one H200.", "single points in HSE06, with the search for lower states, in our DFT code (153 atoms): 32 s on one H200.", "single points in HSE06, DD-PBE0, HISS, with the search for lower states, in our DFT code, 10 runs (152 atoms): 1,562 to 2,805 s each on 16 vCPUs (Intel Xeon).", "HSE06 relaxation and single point, in our DFT code, 5 runs (152 atoms): 563 to 1,168 s each on 16 vCPUs (AMD EPYC, Intel Xeon).", "the whole cell's rough r²SCAN force constants, by finite differences, in our DFT code, 19 runs (152 atoms): 105 to 240 s each on one H100.", "r²SCAN saddle search and single point, in our DFT code, 12 runs (152 atoms): 166 to 498 s each on 8 vCPUs (AMD EPYC, Intel Xeon).", "HSE06 saddle search and single point, in our DFT code, 5 runs (152 atoms): 859 to 1,534 s each on 16 vCPUs (Intel Xeon).", "HSE06 saddle search and single point, in our DFT code, 7 runs (152 atoms): 23 to 36 s each on one H100.", "the molecule O₂ in each method, in our DFT code (2 atoms): 72 s on one H200."]}